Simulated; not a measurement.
{"series": "H replaced by X (6.6 per nm², or 3/2 for each (1×1) cell of the unreconstructed face), on Ge(110), with one H on each top Ge atom", "what_changes": "the halogen X", "about": "These values are gathered from the members' own records, and the series may have further members that aren't given here. A pair of members is compared in the methods that have both. The methods disagree on it if two put it in opposite orders, each by more than any stated margin, and it's otherwise too close to tell if one is within that margin. Signs are counted likewise. A percentage is null where the mean size is within the margin. Agreement between methods doesn't show that they're right.", "quantities": [{"quantity": "the mean energy of H(surface) + HX(g) → X(surface) + H₂(g), in eV", "methods_and_checks": ["r²SCAN+rVV10, on the lowest structures that a search on learned potentials and DFT's relaxations found. A mean or a change counts from the starting surface. RPBE, rev-vdW-DF2 and HSE06 are single points on the r²SCAN+rVV10 structures and lattice, and of those only rev-vdW-DF2 has dispersion. The cell keeps the untreated lattice, so a modified layer can be strained. Energies have no zero-point, thermal or spin–orbit terms, and none is a barrier. Against measurements, r²SCAN+rVV10 overbound atoms on metals by a mean 12% of their bonds (28% for halogens), where RPBE erred by 5%, and its shifts of levels were off by 38%. Both missed our marks. No binding energy was checked on a semiconductor."], "members": [{"member": "F", "note": "The added atoms lie on the surface, and break none of its back bonds.", "r²SCAN+rVV10": -0.32, "RPBE": -0.23, "rev-vdW-DF2": -0.34, "HSE06": -0.11}, {"member": "Cl", "note": "The added atoms lie on the surface, and break none of its back bonds.", "r²SCAN+rVV10": -0.58, "RPBE": -0.29, "rev-vdW-DF2": -0.59, "HSE06": -0.34}, {"member": "Br", "note": "The added atoms lie on the surface, and break none of its back bonds.", "r²SCAN+rVV10": -0.72, "RPBE": -0.37, "rev-vdW-DF2": -0.72, "HSE06": -0.45}, {"member": "I", "note": "Back bonds broken in the cell, besides those of the atoms that were exchanged: 3. Added atoms that lie beneath a neighbour: 0. Atoms other than H, N, O, S and halogens that lie over 1.2 Å from the starting places that they best match: 3 Ge (up to 3.8 Å). New bonds among the surface's own atoms: 3 Ge–Ge.", "r²SCAN+rVV10": -0.77, "RPBE": -0.41, "rev-vdW-DF2": -0.79, "HSE06": -0.49}], "agreement": {"margin": 0.03, "all methods": {"on_each_member's_sign": {"agree": 4, "disagree": 0}, "on_each_pair's_order": {"agree": 6, "disagree": 0}}, "RPBE against r²SCAN+rVV10": {"on_each_member's_sign": {"agree": 4, "disagree": 0}, "on_each_pair's_order": {"agree": 6, "disagree": 0}, "mean_difference": 0.273, "mean_absolute_difference_as_percent_of_the_mean_size": 45.6, "mean_absolute_difference_in_changes_between_members_as_percent_of_their_mean_size": 58.4}, "rev-vdW-DF2 against r²SCAN+rVV10": {"on_each_member's_sign": {"agree": 4, "disagree": 0}, "on_each_pair's_order": {"agree": 6, "disagree": 0}, "mean_difference": -0.0125, "mean_absolute_difference_as_percent_of_the_mean_size": 2.1, "mean_absolute_difference_in_changes_between_members_as_percent_of_their_mean_size": 4.7}, "HSE06 against r²SCAN+rVV10": {"on_each_member's_sign": {"agree": 4, "disagree": 0}, "on_each_pair's_order": {"agree": 6, "disagree": 0}, "mean_difference": 0.25, "mean_absolute_difference_as_percent_of_the_mean_size": 41.8, "mean_absolute_difference_in_changes_between_members_as_percent_of_their_mean_size": 16.1}}}, {"quantity": "the rise of the vacuum level over the slab's inside, in eV", "methods_and_checks": [{"for": ["F", "Cl", "Br"], "about": "r²SCAN+rVV10, on the lowest structures that a search on learned potentials and DFT's relaxations found. A mean or a change counts from the starting surface. RPBE, rev-vdW-DF2 and HSE06 are single points on the r²SCAN+rVV10 structures and lattice, and of those only rev-vdW-DF2 has dispersion. The cell keeps the untreated lattice, so a modified layer can be strained. Energies have no zero-point, thermal or spin–orbit terms, and none is a barrier. Against measurements, r²SCAN+rVV10 overbound atoms on metals by a mean 12% of their bonds (28% for halogens), where RPBE erred by 5%, and its shifts of levels were off by 38%. Both missed our marks. No binding energy was checked on a semiconductor."}, {"for": ["I"], "about": "r²SCAN+rVV10, on the lowest structures that a search on learned potentials and DFT's relaxations found. A mean or a change counts from the starting surface. RPBE, rev-vdW-DF2 and HSE06 are single points on the r²SCAN+rVV10 structures and lattice, and of those only rev-vdW-DF2 has dispersion. The cell keeps the untreated lattice, so a modified layer can be strained. Energies have no zero-point, thermal or spin–orbit terms, and none is a barrier. Against measurements, r²SCAN+rVV10 overbound atoms on metals by a mean 12% of their bonds (28% for halogens), where RPBE erred by 5%, and its shifts of levels were off by 38%. Both missed our marks. No binding energy was checked on a semiconductor. A rebuilt layer's shift of levels depends on the structure that its search ended in, which all the methods share. In 76 such layers a second search moved it by a mean 22% (0.24 eV) in r²SCAN+rVV10, and by up to 2 eV, with a change of sign. It moved 78 plain overlayers' shifts by a mean 4%, and seven of those by 0.05 to 0.5 eV."}], "members": [{"member": "F", "r²SCAN+rVV10": 1.9, "RPBE": 1.78, "rev-vdW-DF2": 1.84, "HSE06": 1.99}, {"member": "Cl", "r²SCAN+rVV10": 1.57, "RPBE": 1.48, "rev-vdW-DF2": 1.49, "HSE06": 1.64}, {"member": "Br", "r²SCAN+rVV10": 1.31, "RPBE": 1.19, "rev-vdW-DF2": 1.21, "HSE06": 1.36}, {"member": "I", "r²SCAN+rVV10": 0.86, "RPBE": 0.77, "rev-vdW-DF2": 0.77, "HSE06": 0.9}], "agreement": {"margin": 0.03, "all methods": {"on_each_member's_sign": {"agree": 4, "disagree": 0}, "on_each_pair's_order": {"agree": 6, "disagree": 0}}, "RPBE against r²SCAN+rVV10": {"on_each_member's_sign": {"agree": 4, "disagree": 0}, "on_each_pair's_order": {"agree": 6, "disagree": 0}, "mean_difference": -0.105, "mean_absolute_difference_as_percent_of_the_mean_size": 7.4, "mean_absolute_difference_in_changes_between_members_as_percent_of_their_mean_size": 3.6}, "rev-vdW-DF2 against r²SCAN+rVV10": {"on_each_member's_sign": {"agree": 4, "disagree": 0}, "on_each_pair's_order": {"agree": 6, "disagree": 0}, "mean_difference": -0.0825, "mean_absolute_difference_as_percent_of_the_mean_size": 5.9, "mean_absolute_difference_in_changes_between_members_as_percent_of_their_mean_size": 3.8}, "HSE06 against r²SCAN+rVV10": {"on_each_member's_sign": {"agree": 4, "disagree": 0}, "on_each_pair's_order": {"agree": 6, "disagree": 0}, "mean_difference": 0.0625, "mean_absolute_difference_as_percent_of_the_mean_size": 4.4, "mean_absolute_difference_in_changes_between_members_as_percent_of_their_mean_size": 5.0}}}, {"quantity": "the energy to take off GeX(g), in eV", "methods_and_checks": ["r²SCAN+rVV10. Each value is one local removal from the lowest structure that a search found, with ligands from within 5 Å. What stays behind was only relaxed, so a value is an upper bound, and can jump by several eV between members with the atom that was within reach and how well its hole heals. All the methods share those structures, so their agreement doesn't make such a jump a trend in etching. None has been checked against a measurement. RPBE, rev-vdW-DF2 and HSE06 are single points on the r²SCAN+rVV10 structures and lattice, and of those only rev-vdW-DF2 has dispersion. The cell keeps the untreated lattice, so a modified layer can be strained. Energies have no zero-point, thermal or spin–orbit terms, and none is a barrier."], "members": [{"member": "F", "note": "Bonds cut: 3 Ge–Ge. It had 1 of its 1 ligand already.", "r²SCAN+rVV10": 4.13, "RPBE": 2.83, "rev-vdW-DF2": 3.41, "HSE06": 3.8}, {"member": "Cl", "note": "Bonds cut: 3 Ge–Ge. It had 1 of its 1 ligand already. Its own record lists a doubt.", "r²SCAN+rVV10": 4.2, "RPBE": 2.35, "rev-vdW-DF2": 3.31, "HSE06": 3.77}, {"member": "Br", "note": "Bonds cut: 3 Ge–Ge. It had 1 of its 1 ligand already. Its own record lists a doubt.", "r²SCAN+rVV10": 4.03, "RPBE": 2.21, "rev-vdW-DF2": 3.21, "HSE06": 3.59}, {"member": "I", "note": "Bonds cut: 3 Ge–Ge. It had 1 of its 1 ligand already. Its own record lists a doubt.", "r²SCAN+rVV10": 4.31, "RPBE": 2.6, "rev-vdW-DF2": 3.6, "HSE06": 3.84}], "agreement": {"margin": 0.03, "all methods": {"on_each_member's_sign": {"agree": 4, "disagree": 0}, "on_each_pair's_order": {"agree": 4, "disagree": 2}}, "RPBE against r²SCAN+rVV10": {"on_each_member's_sign": {"agree": 4, "disagree": 0}, "on_each_pair's_order": {"agree": 4, "disagree": 2}, "mean_difference": -1.67, "mean_absolute_difference_as_percent_of_the_mean_size": 40.1, "mean_absolute_difference_in_changes_between_members_as_percent_of_their_mean_size": 193.4}, "rev-vdW-DF2 against r²SCAN+rVV10": {"on_each_member's_sign": {"agree": 4, "disagree": 0}, "on_each_pair's_order": {"agree": 5, "disagree": 1}, "mean_difference": -0.785, "mean_absolute_difference_as_percent_of_the_mean_size": 18.8, "mean_absolute_difference_in_changes_between_members_as_percent_of_their_mean_size": 70.3}, "HSE06 against r²SCAN+rVV10": {"on_each_member's_sign": {"agree": 4, "disagree": 0}, "on_each_pair's_order": {"agree": 5, "disagree": 0, "too_close_to_tell": 1}, "mean_difference": -0.418, "mean_absolute_difference_as_percent_of_the_mean_size": 10.0, "mean_absolute_difference_in_changes_between_members_as_percent_of_their_mean_size": 47.3}}}, {"quantity": "the energy to take off GeX₂(g), in eV", "methods_and_checks": ["r²SCAN+rVV10. Each value is one local removal from the lowest structure that a search found, with ligands from within 5 Å. What stays behind was only relaxed, so a value is an upper bound, and can jump by several eV between members with the atom that was within reach and how well its hole heals. All the methods share those structures, so their agreement doesn't make such a jump a trend in etching. None has been checked against a measurement. RPBE, rev-vdW-DF2 and HSE06 are single points on the r²SCAN+rVV10 structures and lattice, and of those only rev-vdW-DF2 has dispersion. The cell keeps the untreated lattice, so a modified layer can be strained. Energies have no zero-point, thermal or spin–orbit terms, and none is a barrier."], "members": [{"member": "F", "note": "Bonds cut: 3 Ge–Ge and 1 Ge–F. It had 1 of its 2 ligands, and took 1 from other atoms. Its own record lists a doubt.", "r²SCAN+rVV10": 2.37, "RPBE": 0.7, "rev-vdW-DF2": 1.35, "HSE06": 1.97}, {"member": "Cl", "note": "Bonds cut: 3 Ge–Ge and 1 Ge–Cl. It had 1 of its 2 ligands, and took 1 from other atoms. Its own record lists a doubt.", "r²SCAN+rVV10": 2.83, "RPBE": 0.49, "rev-vdW-DF2": 1.72, "HSE06": 2.19}, {"member": "Br", "note": "Bonds cut: 3 Ge–Ge and 1 Ge–Br. It had 1 of its 2 ligands, and took 1 from other atoms. Its own record lists a doubt.", "r²SCAN+rVV10": 2.85, "RPBE": 0.42, "rev-vdW-DF2": 1.78, "HSE06": 2.13}, {"member": "I", "note": "Bonds cut: 3 Ge–Ge and 1 Ge–I. It had 1 of its 2 ligands, and took 1 from other atoms. Its own record lists a doubt.", "r²SCAN+rVV10": 3.27, "RPBE": 0.71, "rev-vdW-DF2": 2.27, "HSE06": 2.5}], "agreement": {"margin": 0.03, "all methods": {"on_each_member's_sign": {"agree": 4, "disagree": 0}, "on_each_pair's_order": {"agree": 2, "disagree": 3, "too_close_to_tell": 1}}, "RPBE against r²SCAN+rVV10": {"on_each_member's_sign": {"agree": 4, "disagree": 0}, "on_each_pair's_order": {"agree": 2, "disagree": 2, "too_close_to_tell": 2}, "mean_difference": -2.25, "mean_absolute_difference_as_percent_of_the_mean_size": 79.5, "mean_absolute_difference_in_changes_between_members_as_percent_of_their_mean_size": 101.5}, "rev-vdW-DF2 against r²SCAN+rVV10": {"on_each_member's_sign": {"agree": 4, "disagree": 0}, "on_each_pair's_order": {"agree": 5, "disagree": 0, "too_close_to_tell": 1}, "mean_difference": -1.05, "mean_absolute_difference_as_percent_of_the_mean_size": 37.1, "mean_absolute_difference_in_changes_between_members_as_percent_of_their_mean_size": 14.0}, "HSE06 against r²SCAN+rVV10": {"on_each_member's_sign": {"agree": 4, "disagree": 0}, "on_each_pair's_order": {"agree": 5, "disagree": 0, "too_close_to_tell": 1}, "mean_difference": -0.633, "mean_absolute_difference_as_percent_of_the_mean_size": 22.3, "mean_absolute_difference_in_changes_between_members_as_percent_of_their_mean_size": 43.7}}}, {"quantity": "the energy to take off GeX₄(g), in eV", "methods_and_checks": ["r²SCAN+rVV10. Each value is one local removal from the lowest structure that a search found, with ligands from within 5 Å. What stays behind was only relaxed, so a value is an upper bound, and can jump by several eV between members with the atom that was within reach and how well its hole heals. All the methods share those structures, so their agreement doesn't make such a jump a trend in etching. None has been checked against a measurement. RPBE, rev-vdW-DF2 and HSE06 are single points on the r²SCAN+rVV10 structures and lattice, and of those only rev-vdW-DF2 has dispersion. The cell keeps the untreated lattice, so a modified layer can be strained. Energies have no zero-point, thermal or spin–orbit terms, and none is a barrier."], "members": [{"member": "F", "note": "Bonds cut: 3 Ge–Ge and 3 Ge–F. It had 1 of its 4 ligands, and took 3 from other atoms. Its own record lists a doubt.", "r²SCAN+rVV10": 3.01, "RPBE": 1.44, "rev-vdW-DF2": 2.21, "HSE06": 2.63}, {"member": "Cl", "note": "Bonds cut: 3 Ge–Ge and 3 Ge–Cl. It had 1 of its 4 ligands, and took 3 from other atoms.", "r²SCAN+rVV10": 3.38, "RPBE": 0.76, "rev-vdW-DF2": 2.3, "HSE06": 2.45}, {"member": "Br", "note": "Bonds cut: 3 Ge–Ge and 3 Ge–Br. It had 1 of its 4 ligands, and took 3 from other atoms.", "r²SCAN+rVV10": 3.31, "RPBE": 0.44, "rev-vdW-DF2": 2.23, "HSE06": 2.23}, {"member": "I", "note": "Bonds cut: 3 Ge–Ge and 3 Ge–I. It had 1 of its 4 ligands, and took 3 from other atoms. Its own record lists a doubt.", "r²SCAN+rVV10": 4.39, "RPBE": 1.19, "rev-vdW-DF2": 3.37, "HSE06": 3.18}], "agreement": {"margin": 0.03, "all methods": {"on_each_member's_sign": {"agree": 4, "disagree": 0}, "on_each_pair's_order": {"agree": 3, "disagree": 3}}, "RPBE against r²SCAN+rVV10": {"on_each_member's_sign": {"agree": 4, "disagree": 0}, "on_each_pair's_order": {"agree": 3, "disagree": 3}, "mean_difference": -2.56, "mean_absolute_difference_as_percent_of_the_mean_size": 72.8, "mean_absolute_difference_in_changes_between_members_as_percent_of_their_mean_size": 122.1}, "rev-vdW-DF2 against r²SCAN+rVV10": {"on_each_member's_sign": {"agree": 4, "disagree": 0}, "on_each_pair's_order": {"agree": 5, "disagree": 0, "too_close_to_tell": 1}, "mean_difference": -0.995, "mean_absolute_difference_as_percent_of_the_mean_size": 28.2, "mean_absolute_difference_in_changes_between_members_as_percent_of_their_mean_size": 21.4}, "HSE06 against r²SCAN+rVV10": {"on_each_member's_sign": {"agree": 4, "disagree": 0}, "on_each_pair's_order": {"agree": 4, "disagree": 2}, "mean_difference": -0.9, "mean_absolute_difference_as_percent_of_the_mean_size": 25.6, "mean_absolute_difference_in_changes_between_members_as_percent_of_their_mean_size": 62.7}}}]}